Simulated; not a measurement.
{"material": "amorphous Ge₃₁S₃₈Te₃₁", "family": "selector and phase-change alloys", "design": {"base": "Te", "second": "Ge", "second_percent": 31, "third": "S", "third_percent": 38, "fourth": null, "fourth_percent": 0}, "nominal_atomic_percent": {"Ge": 31.0, "S": 38.0, "Te": 31.0}, "method": "One cell of this glass, which learned potentials quenched from the melt and DFT then relaxed. One cell's values scatter about the glass's. The melts were cooled under a load, which was chosen to bring six trial glasses near their measured densities. So fast a quench leaves more disorder than a real glass has, and the composition may really crystallise or unmix. VASP then calculated the cells in r²SCAN+rVV10 at one k-point, without spin. A cell counts as relaxed if no force is over 0.15 eV/Å. A learned potential proposes how the ions follow a strain or a field, and directions in which it slides are pinned. That can leave one cell's modulus a fifth too high. The moduli are Voigt's averages, an upper bound. Neighbours are counted within 0.4 Å of the sum of their covalent radii but not across four-membered rings, and their means are over the atoms. The mean bond length averages each kind of bond's median. The formation energy is from the elements' crystals and molecules, whose runs had their own cutoff and k-meshes, with no correction. The electrons' responses are plain r²SCAN's. The spectrum is of independent electrons on a finer mesh, with the empty bands raised by HSE06's shift. Tauc's line is fitted where α is 100,000 to 400,000 per cm. The index is at 1550 nm, from that spectrum alone. The index leaves out the defects' absorption, below the Tauc gap or under 0.25 eV in r²SCAN. A nearly gapless cell's index can be a fifth from the others'.", "check_against_measurements": {"summary": "Against measurements on chalcogenide films and glasses, this method's mean error, and its root-mean-square error in a change, were: density 3% low and 4% (32 cases, and 1 with no value); Young's modulus 14% low and 20% (32 cases); index 7% high and 11% (18 cases); dielectric constant κ 4% high and 24% (8 cases, and 2 with no value); Tauc gap 22% low and 29% (27 cases). Over amorphous materials of all sorts, they were 1% high and 2% for 50 bond lengths, and 1% high and 13% for 53 coordination numbers. Between like materials the Tauc gap did no better than predicting no change. There were too few cases to judge dielectric constant κ. No formation energy or thermal conductivity was compared.", "properties": {"density": {"bar": "met", "least_change_taken_as_resolved": "10%"}, "Young's modulus": {"bar": "missed, with an error in a change of 20%, against a bar of 13% and 44% for predicting no change", "least_change_taken_as_resolved": "22%"}, "refractive index": {"bar": "missed, with an error in a change of 11%, against a bar of 3.5% and 22% for predicting no change", "least_change_taken_as_resolved": "13%"}, "mean bond length": {"bar": "missed, with an error in a change of 2.7% among films, against a bar of 2% and 22% for predicting no change", "least_change_taken_as_resolved": "4%"}, "mean coordination number": {"bar": "missed, with an error in a change of 13% (15% among films), against a bar of 10% and 69% for predicting no change", "least_change_taken_as_resolved": "17%"}}, "failed": {"Tauc gap, between like materials": "an error in a change of 29%, against a bar of 9% and 24% for predicting no change"}}, "atoms_in_the_cell": {"Ge": 31, "S": 38, "Te": 31}, "density_g_per_cm3": 3.988, "youngs_modulus_gpa": 17.281, "mean_coordination": 2.68, "mean_bond_length_angstrom": 2.419, "formation_energy_ev_per_atom": -0.129, "bulk_modulus_gpa": 12.802, "shear_modulus_gpa": 6.777, "failures": [], "structure_from_the_learned_potential": {"cubic_cell_side_angstrom": 14.513, "positions_angstrom": {"Ge": [[14.35, 9.109, 6.171], [6.897, 6.114, 3.955], [3.842, 0.361, 8.373], [7.854, 3.284, 11.887], [1.443, 5.694, 1.575], [9.478, 5.443, 1.622], [12.517, 3.35, 9.589], [1.425, 2.996, 8.995], [0.817, 7.341, 4.808], [10.26, 12.322, 13.372], [12.156, 1.437, 3.53], [10.456, 0.277, 9.735], [4.401, 9.526, 1.134], [10.746, 0.482, 0.601], [7.008, 0.769, 9.198], [12.589, 6.69, 2.817], [1.981, 11.904, 9.324], [14.253, 1.772, 0.995], [7.87, 13.988, 4.559], [11.795, 9.361, 12.74], [3.135, 5.647, 12.618], [4.469, 2.962, 10.593], [3.59, 8.993, 11.312], [8.547, 7.076, 6.812], [1.92, 11.355, 13.142], [6.086, 11.891, 3.094], [9.743, 5.976, 13.263], [9.806, 1.114, 5.995], [8.983, 0.807, 13.333], [0.294, 3.608, 12.203], [4.076, 5.411, 4.628]], "S": [[6.69, 3.193, 9.917], [10.674, 12.817, 0.989], [10.183, 1.597, 2.394], [3.37, 4.18, 9.109], [13.421, 3.046, 2.611], [1.081, 5.647, 11.737], [3.855, 12.636, 8.317], [12.641, 3.722, 11.828], [7.927, 1.681, 4.953], [1.822, 9.161, 12.625], [3.231, 6.301, 0.175], [11.666, 2.254, 5.591], [1.032, 3.137, 14.261], [5.671, 1.072, 7.357], [14.221, 4.327, 8.479], [9.804, 10.17, 13.393], [12.496, 1.175, 9.148], [9.977, 13.538, 5.266], [7.878, 5.486, 12.076], [1.134, 1.976, 10.956], [12.651, 1.057, 14.085], [4.964, 7.035, 3.349], [8.334, 13.294, 12.711], [8.298, 7.702, 4.65], [4.265, 3.682, 12.663], [10.238, 4.15, 14.465], [1.599, 12.729, 11.36], [9.317, 7.349, 0.465], [13.751, 5.801, 4.519], [4.207, 0.748, 10.58], [7.124, 2.047, 13.595], [7.55, 4.673, 2.354], [10.794, 5.459, 3.372], [9.162, 1.506, 8.126], [6.042, 4.658, 5.476], [4.468, 6.954, 11.348], [7.233, 13.761, 2.432], [9.772, 2.031, 11.543]], "Te": [[2.658, 9.324, 8.784], [11.832, 9.493, 5.723], [10.332, 4.736, 9.277], [8.249, 9.149, 10.345], [9.962, 8.815, 8.179], [2.778, 3.465, 3.512], [3.841, 0.838, 0.667], [1.375, 0.093, 2.11], [0.084, 8.265, 8.662], [13.336, 13.719, 3.575], [7.024, 9.921, 1.764], [12.594, 10.638, 10.614], [2.492, 6.294, 6.491], [4.931, 1.781, 2.949], [5.409, 10.808, 11.613], [1.731, 8.23, 2.616], [3.544, 11.609, 2.732], [6.074, 6.94, 7.695], [11.383, 7.098, 11.602], [4.394, 11.803, 14.013], [12.226, 9.304, 2.965], [13.644, 9.171, 0.1], [0.118, 11.85, 0.389], [6.374, 12.225, 5.639], [13.409, 6.079, 0.437], [1.198, 11.286, 5.765], [14.382, 12.373, 7.899], [1.757, 1.264, 7.159], [12.34, 13.027, 11.955], [6.21, 9.537, 8.526], [9.94, 4.904, 6.554]]}}, "structure_relaxed_by_dft": {"cubic_cell_side_angstrom": 14.568, "positions_angstrom": {"Ge": [[14.324, 9.104, 6.161], [6.94, 6.027, 4.033], [3.873, 0.327, 8.4], [7.851, 3.258, 11.909], [1.522, 5.677, 1.511], [9.517, 5.418, 1.684], [12.593, 3.374, 9.603], [1.444, 2.998, 9.008], [0.868, 7.389, 4.813], [10.316, 12.398, 13.539], [12.245, 1.479, 3.529], [10.491, 0.283, 9.843], [4.107, 9.912, 1.067], [10.778, 0.593, 0.636], [7.074, 0.717, 9.145], [12.694, 6.724, 2.764], [1.921, 11.958, 9.269], [14.322, 1.789, 0.977], [7.949, 13.945, 4.579], [11.859, 9.422, 12.88], [3.176, 5.702, 12.603], [4.484, 2.947, 10.601], [3.585, 9.045, 11.289], [8.608, 7.101, 6.853], [1.853, 11.461, 13.069], [6.039, 11.883, 3.153], [9.702, 5.977, 13.351], [9.872, 1.089, 6.001], [9.005, 0.84, 13.431], [0.312, 3.648, 12.221], [4.104, 5.378, 4.718]], "S": [[6.705, 3.152, 9.933], [10.71, 12.988, 1.08], [10.243, 1.719, 2.438], [3.417, 4.144, 9.065], [13.505, 3.097, 2.597], [1.131, 5.658, 11.688], [3.84, 12.66, 8.3], [12.711, 3.808, 11.831], [7.945, 1.593, 5.009], [1.831, 9.247, 12.612], [3.262, 6.453, 0.074], [11.728, 2.256, 5.616], [1.059, 3.158, 14.266], [5.678, 1.052, 7.337], [14.29, 4.309, 8.437], [9.92, 10.234, 13.702], [12.549, 1.183, 9.266], [10.09, 13.576, 5.259], [7.928, 5.463, 12.028], [1.138, 1.997, 10.977], [12.666, 1.151, 14.117], [5.015, 6.921, 3.349], [8.4, 13.361, 12.801], [8.325, 7.668, 4.666], [4.292, 3.715, 12.67], [10.262, 4.157, 14.534], [1.432, 12.804, 11.279], [9.185, 7.303, 0.504], [13.927, 5.791, 4.416], [4.195, 0.729, 10.612], [7.11, 2.049, 13.633], [7.678, 4.528, 2.52], [10.889, 5.537, 3.396], [9.231, 1.505, 8.147], [6.075, 4.635, 5.605], [4.466, 6.995, 11.276], [7.22, 13.746, 2.483], [9.803, 2.084, 11.636]], "Te": [[2.616, 9.388, 8.752], [11.816, 9.433, 5.653], [10.399, 4.739, 9.29], [8.387, 8.935, 10.496], [10.026, 8.838, 8.257], [2.765, 3.386, 3.782], [3.943, 1.039, 0.739], [1.478, 0.14, 2.019], [0.012, 8.354, 8.699], [13.437, 13.835, 3.57], [6.759, 9.918, 1.691], [12.511, 10.741, 10.708], [2.521, 6.364, 6.549], [4.891, 1.705, 3.205], [5.38, 10.877, 11.588], [1.909, 8.209, 2.633], [3.483, 11.845, 2.901], [6.143, 6.958, 7.754], [11.247, 7.213, 11.663], [4.271, 12.117, 13.867], [12.436, 9.352, 2.901], [13.797, 9.095, 0.063], [0.198, 11.859, 0.404], [6.621, 12.053, 5.687], [13.443, 6.08, 0.378], [1.076, 11.314, 5.713], [14.363, 12.407, 7.884], [1.742, 1.193, 7.236], [12.401, 13.098, 12.129], [6.311, 9.545, 8.724], [10.012, 4.935, 6.569]]}}, "run_times": ["melt and quench on a learned NEP in LAMMPS, and an anneal on PET-MAD-S 1.6, 6 runs (100 atoms): 685 to 1,074 s each on 4 vCPUs (AMD EPYC, Intel Xeon).", "r²SCAN+rVV10 relaxation in VASP, 6 runs (100 atoms): 509 to 1,787 s each on 16 vCPUs (AMD EPYC, Intel Xeon).", "r²SCAN response to a field in VASP, 3 runs (100 atoms): 2,637 to 2,797 s each on 16 vCPUs (AMD EPYC).", "r²SCAN+rVV10 force constants in VASP, 3 runs (100 atoms): 736 to 983 s each on 16 vCPUs (AMD EPYC).", "r²SCAN+rVV10 elastic constants in VASP, 6 runs (100 atoms): 1,005 to 2,361 s each on 16 vCPUs (AMD EPYC).", "HSE06 levels in VASP, 4 runs (100 atoms): 193 to 274 s each on 16 vCPUs (AMD EPYC, Intel Xeon).", "r²SCAN optical spectrum in VASP, 4 runs (100 atoms): 400 to 884 s each on 16 vCPUs (AMD EPYC, Intel Xeon).", "r²SCAN response to a field in VASP, with no result: 153 s on 16 vCPUs (AMD EPYC)."]}